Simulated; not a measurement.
{"formula": "Rb3PdH5", "space_group": "P4/mbm", "property": "point defect", "of": {"defect": "Rb vacancy", "site": ["Rb", "2a", 0, 0, 0]}, "method": {"name": "r²SCAN supercell at one k-point, searched from several starting structures in PBEsol, corrected for its size, and set against HSE06's band edges", "program": "VASP 6.6.1, with our DFT code for the band edges and the permittivity, and pydefect 0.10.1 for the correction"}, "notes": ["The remaining notes are on the crystal's structure and ground state.", "The gap in r²SCAN is typically 20 to 30% too narrow, by our tests."], "caution": "Some of these results are doubtful; see the notes after them.", "structure": {"cell": {"a": 7.727, "c": 6.024}, "sites": [["Rb", "2a", 0, 0, 0], ["Rb", "4h", 0.1841, 0.6841, 0.5], ["Pd", "2d", 0, 0.5, 0], ["H", "2b", 0, 0, 0.5], ["H", "8k", 0.3922, 0.8922, 0.1911]], "relaxed_in": "r²SCAN", "starting_structure": "a measured one, of the deuterated compound, from the Crystallography Open Database"}, "values": {"stable_charges": null, "transition_levels": null, "formation_energy_with_fermi_level_at_valence_band_top_eV": null, "formation_energy_with_fermi_level_in_mid_gap_eV": null}, "ground_state": {"method": "r²SCAN", "program": "our DFT code", "energy_above_hull_meV_per_atom": 0, "magnetic_order": "none"}, "notes_on_the_results": {"notes": ["Charges from +1 to −1 were calculated, in a supercell of 54 atoms whose images lie 9.8 Å apart. There, at one mean-value k-point, away from Γ, VASP relaxed seven defect structures with PBEsol, and then, with r²SCAN, the best at each charge that the defect held. A relaxation stops, often at its first step in the second functional, once it is predicted to gain under 4 meV more in the first or 8 meV in the second, and that gain is counted. One that runs out of steps may have up to 50 meV left. The size correction (after Kumagai and Oba) uses a static permittivity of 7.9 to 8.9 by axis. Of two sites it is on the one that is lowest at a charge of −1, by 0.04 eV in PBEsol. Its other charges were started only there, and on another site its levels may differ.", "The band edges are HSE06's, by our DFT code, 3.8 eV apart. Aligned by the mean electrostatic potential, HSE06's valence-band top lies 0.47 eV below r²SCAN's, and its conduction-band bottom 0.28 eV above r²SCAN's, whose gap is 3.05 eV with the supercell's settings. Unless it is said below, a deep level stays put while those edges move, so its depth changes by that edge's shift.", "The defect's levels aren't settled, since at a charge of +1 the whole cell rearranged. Started from the same rearrangement, the perfect supercell gains nothing that matters in PBEsol, so the rearrangement is the defect's own, and reaches too far for this cell.", "The study goes on without counting those runs of the defect, so none of the numbers below is settled. That leaves no calculated state at a charge of +1, though one there may be stable. It may lie far lower, so any formation energy below may be far too high, and any charge beyond those that were calculated is a guess. As the Fermi level rises through the gap, the defect's charge goes from 0 to −1. (0/−1) lies 0.79 eV above the valence-band top and 3.01 eV below the conduction-band bottom: its hole traps itself on a single H (one with 5 Rb neighbours). That comes from the closed shell's own orbital, counted from the band edge, which avoids the self-interaction that spreads such a carrier. This level moves with that edge, so HSE06's shift is no part of its depth.", "At a charge of −1, its 10 nearest H (at first 3.01 to 3.35 Å away) move by 0.2 to 0.4 Å outwards. At a charge of 0 the defect has the trapped hole. 54% of its orbital is on one H, with 20% in all on three Rb nearby. The H's 5 bonds to Rb, of 2.77 to 2.81 Å, lengthen by between 0.08 and 0.21 Å. Farther out, three H at 3.48 to 3.51 Å move most, by 0.21 to 0.28 Å.", "Formation energy, not settled: 1.72 eV with the Fermi level in mid-gap (2.83 eV at the valence-band top and −0.18 eV at the conduction-band bottom), with a chemical potential, counted from the element at 0 K, of −0.03 eV for Rb, in equilibrium with solid RbH from the Materials Project and solid Rb₂PdH₂ (structure by analogy). By these energies the crystal can't form from H₂ at 1000 K and 1 bar (−0.71 eV for H), so the growth that needs the least of that gas is taken, whether or not it is the best. Where the energy is below zero, the defect would form until it had moved the Fermi level.", "At a charge of 0 the defect can capture an electron from the conduction-band bottom, which frees 3.01 eV. Its luminescence isn't settled, since its levels aren't, so these numbers are only for information. The atoms then move, by 3.7 amu^½ Å in mass-weighted distance, and give 0.58 eV to phonons, so the emission peaks at 2.43 eV. Of that relaxation, 0.36 eV is the correction for the cell's size, mostly for the ions' polarisation beyond it. The motion and its forces are only those within the cell. By the forces that set off that motion, the phonons' mean energy is 53 meV, and so the Huang–Rhys factor is 11. That makes the band 0.41 eV wide at half its height in the cold, and 0.47 eV at 300 K. The two states' parabolas cross 2.5 eV up, which is the classical barrier to capture without light. Any error in HSE06's gap passes into these energies.", "At a charge of +1 at least one starting structure didn't settle, or rearranged the whole cell, and is left out.", "These further numbers aren't settled. A state at a charge of +1 isn't counted, since the whole cell rearranged. If it is counted, then by r²SCAN's own states, at +1 and −1, without the trapped one, (+1/−1) lies 0.52 eV above the valence-band top."], "on_the_method": {"known_error": "This sort of defect wasn't checked systematically, but donors' levels deeper than 0.1 eV were 0.4 eV from measured ones on average, and anion vacancies' 0.6 eV; formation energies were 0.5 eV off for Schottky and Frenkel pairs, nearly all in halides, and a like calculation of neutral oxygen vacancies was 0.8 eV off."}}, "run_times": {"this_property": ["Our DFT code, r²SCAN single point (18 atoms, 36 k-points): 14 s on 4 vCPUs (Intel Xeon).", "Our DFT code, HSE06 single point with band energies (18 atoms, 3×3×3 k-mesh, bands at 2 k-points): 23 s on 16 vCPUs (AMD EPYC).", "Our DFT code, r²SCAN single point with band energies (18 atoms, 54 k-points, bands at 4 k-points): 17 s on 4 vCPUs (Intel Xeon).", "Our DFT code, r²SCAN DFPT Γ-point phonons, permittivity and Born charges with their ground state (18 atoms, 36 k-points, further k-points of its own for the field's response): 17 s on 16 vCPUs (AMD EPYC).", "pydefect, finite-size charge corrections, 11 runs: 2 to 3 s each on 4 vCPUs (AMD EPYC), summing to 25 s.", "Its runs, timed or not, include those on the perfect crystal, and any on an element, but not those behind its hull of competing phases."]}}